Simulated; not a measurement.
{"formula": "NbVRu2Sb2", "space_group": "Pm", "property": "Mössbauer parameters", "of": {"nucleus": "121Sb"}, "method": {"name": "r²SCAN", "program": "dft", "known_error": "In our tests its isomer shifts missed 16 measured ones by 0.5 mm/s on average, and its quadrupole couplings missed 83 measured ones of various elements, three of them Sb's, by 10% in the median."}, "notes": ["The parameters are for atoms at rest. Velocities are for the γ ray of 37.13 keV. The coupling is eQVzz, for the ground level's tabulated quadrupole moment Q of −543 mb (Stone, IAEA, INDC(NDS)-0833, 2021). A site's number counts its element's sites in the structure's order.", "The isomer shift is against InSb, from the density at the nucleus by a straight line that is fitted to the measured shifts of 16 sites. In our tests that line put InSb itself at +0.47 mm/s, and not at zero. How well it ranks similar crystals hasn't been tested.", "Spin–orbit coupling is left out, which can move the gradients at and beside Sb. In our tests it moved some heavy elements' by next to nothing, and Bi's in Bi₂Se₃ by over half.", "Where the asymmetry is near 1, the signs and Vzz's axis say little."], "caution": "The crystal's structure or ground state is in some doubt; see the notes after the results.", "values": {"sites": {"Sb1": {"isomer_shift_mm_per_s": 2.76, "quadrupole_coupling_mm_per_s": 1.35, "Vzz_1e21_V_per_m2": -3.07, "asymmetry": 0.61, "Vzz_axis": "at 55° to its shortest bond (to Ru)"}, "Sb2": {"isomer_shift_mm_per_s": 2.82, "quadrupole_coupling_mm_per_s": 1.06, "Vzz_1e21_V_per_m2": -2.43, "asymmetry": 0.18, "Vzz_axis": "at 28° to its shortest bond (to Ru)"}, "Sb3": {"isomer_shift_mm_per_s": 2.78, "quadrupole_coupling_mm_per_s": 0.73, "Vzz_1e21_V_per_m2": -1.66, "asymmetry": 0.88, "Vzz_axis": "at 52° to its shortest bond (to Ru)"}, "Sb4": {"isomer_shift_mm_per_s": 2.79, "quadrupole_coupling_mm_per_s": -0.88, "Vzz_1e21_V_per_m2": 2.02, "asymmetry": 0.39, "Vzz_axis": "at 85° to its shortest bond (to Ru)"}, "Sb5": {"isomer_shift_mm_per_s": 2.81, "quadrupole_coupling_mm_per_s": -1.44, "Vzz_1e21_V_per_m2": 3.29, "asymmetry": 0.12, "Vzz_axis": "at 53° to its shortest bond (to Ru)"}, "Sb6": {"isomer_shift_mm_per_s": 2.78, "quadrupole_coupling_mm_per_s": -1.08, "Vzz_1e21_V_per_m2": 2.46, "asymmetry": 0.14, "Vzz_axis": "towards a neighbouring Ru"}, "Sb7": {"isomer_shift_mm_per_s": 2.84, "quadrupole_coupling_mm_per_s": -0.63, "Vzz_1e21_V_per_m2": 1.44, "asymmetry": 0.49, "Vzz_axis": "at 53° to its shortest bond (to Ru)"}, "Sb8": {"isomer_shift_mm_per_s": 2.81, "quadrupole_coupling_mm_per_s": 0.79, "Vzz_1e21_V_per_m2": -1.8, "asymmetry": 0.96, "Vzz_axis": "towards a neighbouring Ru"}}, "mean_isomer_shift_mm_per_s": 2.8}, "structure": {"cell": {"a": 8.605, "b": 4.309, "c": 12.909, "beta": 109.46}, "sites": [["Nb", "1a", 0, 0, 0], ["Nb", "1a", 0.2472, 0, 0.4987], ["Nb", "1a", 0.498, 0, -0.0001], ["Nb", "1b", 0.624, 0.5, 0.7487], ["V", "1a", 0.7482, 0, 0.4963], ["V", "1b", 0.1211, 0.5, 0.7461], ["V", "1b", 0.3749, 0.5, 0.25], ["V", "1b", 0.8728, 0.5, 0.25], ["Ru", "1a", 0.1832, 0, 0.8709], ["Ru", "1a", 0.4394, 0, 0.3735], ["Ru", "1a", 0.6874, 0, 0.8746], ["Ru", "1a", 0.931, 0, 0.372], ["Ru", "1b", 0.0648, 0.5, 0.1284], ["Ru", "1b", 0.3064, 0.5, 0.6243], ["Ru", "1b", 0.5612, 0.5, 0.1275], ["Ru", "1b", 0.8129, 0.5, 0.6205], ["Sb", "1a", 0.1252, 0, 0.2512], ["Sb", "1a", 0.3714, 0, 0.749], ["Sb", "1a", 0.6229, 0, 0.2496], ["Sb", "1a", 0.8736, 0, 0.7447], ["Sb", "1b", 0.2477, 0.5, 0.9984], ["Sb", "1b", 0.4999, 0.5, 0.4976], ["Sb", "1b", 0.751, 0.5, 0.003], ["Sb", "1b", 0.9944, 0.5, 0.4955]], "relaxed_in": "r²SCAN", "starting_structure": "a calculated one from the Open Quantum Materials Database"}, "ground_state": {"method": "r²SCAN", "program": "dft", "energy_above_hull_meV_per_atom": 16, "magnetic_order": "none"}, "notes_on_the_results": {"notes": ["By Löwdin's projections, Sb1's valence shell holds 1.49 s and 3.57 p electrons, of which the p orbital along the axis of Vzz holds 1.18 electrons, and the two across it 1.19 each on average; Sb5's valence shell holds 1.47 s and 3.53 p electrons, of which the p orbital along the axis of Vzz holds 1.18 electrons, and the two across it 1.17 each on average; Sb6's valence shell holds 1.48 s and 3.55 p electrons, of which the p orbital along the axis of Vzz holds 1.18 electrons, and the two across it 1.19 each on average. These counts move charge from anions to cations, so they compare only between sites with like neighbours, and to about 0.03 electron. In our tests an imbalance of under 0.2 electron followed the gradient poorly. In a few test crystals an s electron was worth about −19 mm/s of shift, and a p electron +1.", "The remaining notes are on the crystal's structure and ground state.", "In r²SCAN, a gap as narrow as this crystal's is often half the real one, or less."]}, "run_times": {"this_property": ["r²SCAN single point with electric field gradients (24 atoms, 100 k-points): 44 s on 16 vCPUs (AMD EPYC).", "r²SCAN single point (24 atoms, 100 k-points): 63 s on 16 vCPUs (AMD EPYC).", "Together these used 29 vCPU-minutes."]}}